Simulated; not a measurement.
{"property": "core-level binding energies and their shifts (XPS)", "surface": "bare W(110)", "species": "HCOOH (formic acid), adsorbed whole. Its C is bonded to 1 W of the surface; 1 of its O is bonded to 2 W of the surface; 1 of its O is bonded to 1 W of the surface.", "structure_from": "r²SCAN+rVV10 in our DFT code relaxed it, after a search with a learned potential. It's the lowest structure found in which the adsorbate stays whole, and its reactions, which may lead lower, weren't searched for. In that functional it lies at -2.10 eV from the clean slab and the free adsorbate.", "series": ["Core levels after adsorption of the carboxylic acids, RCOOH, on bare W(110), changing the group R", "Core levels after adsorption of HCOOH on the close-packed faces of bare metals, changing the metal", "Core levels after adsorption of HCOOH on the metals, nitrides and oxides that meet in selective deposition, changing the surface"], "slab": "The slab was cut from the bulk crystal, with 4 atomic layers. The lowest 2 are held at the bulk's places. Here its cell has 64 W, 2 O, C and 2 H in all, on 1.13 nm², which makes 0.88 of the added species per nm².", "definition": "A binding energy is the energy that takes one electron out of that atom's core shell, with the other electrons relaxed and the nuclei held, as in the main line of an X-ray photoelectron spectrum (XPS). It counts from the Fermi level. For a shift from a gas, the clean face's work function is added. A shift is this line less the other, so that a positive one is a higher binding energy. Its initial-state part is the change in the depth of the shell's Kohn–Sham level without a hole, and its final-state part is the rest, which is negative where the hole is better screened. Satellites, multiplets and vibrations are left out.", "method": "Plane-wave PAW DFT in VASP 6.6.1, in r²SCAN, RPBE and PBEsol, all on that one structure, with a cutoff of 450 eV, real-space projectors, Gaussian smearing of 0.15 eV, a Γ-centred 3×3 mesh, and the Coulomb kernel cut off across the vacuum. The PAW files are W_sv_GW, O, C and H. Each energy is the difference of two self-consistent total energies, with and without the hole (ΔSCF). The hole is spherical and has no spin, and the rest of the core is frozen. The runs have no spin. The electron goes to the Fermi level. Our own classical correction, for a charge and its mirror image with the calculated dipole, takes out the repulsion of the hole's periodic images. Charges are Bader's, from critic2, and count the hole's own. They're only a rough guide to a shift, since a hole makes its atom's basin swell, and the border between two atoms of one element moves easily. So a species' gain of Bader electrons overstates what the hole draws from the slab, most of all where its atom is bonded to the surface. A bond here is a distance within about 0.4 Å of the sum of two covalent radii.", "scale": "The calculation gives only differences, so each functional is made to match one measured line of each element, which no shift depends on: O 1s at 539.9 eV in H2O gas (as given by Ozaki et al., 2016); C 1s at 290.84 eV in CH4 gas (as given by Wang and Chong, 2025); W 4f7/2 at 31.4 eV from the Fermi level in tungsten (as given by the X-Ray Data Booklet).", "known_errors": "Our lab check was on faces of metals, clean and with atoms or small molecules. r²SCAN missed 19 measured shifts of the substrate's own top atoms by 0.07 eV on average, or 20% of their mean size (RPBE by 0.06 eV and PBEsol by 0.06 eV), and by 0.1 at most, and had the right sign in 15 of the 15 of 0.2 eV or more. It missed 34 binding energies by 0.20 eV on average, or 0.05% (RPBE by 0.26 eV and PBEsol by 0.27 eV), and by 0.7 at most. In a change of those from one species or surface to another it missed by 0.29 eV, or 23% of the changes' mean size. That met our own marks. It had no case like this one, with such a species on this sort of substrate, so these values' errors may be larger. On the molecules by which we chose the PAW files, r²SCAN's shifts differed on average from those of all-electron PySCF, whose whole core relaxes, by 0.03 eV for O (2%; 8 molecules; 0.05 eV in the final-state part alone), 0.05 eV for C (1%; 10 molecules; 0.03 eV in the final-state part alone) and 0.07 eV for W (1%; 4 molecules; 0.03 eV in the final-state part alone). In tests on Al, Cu or Ru, a line moved by 0.02 eV on average and 0.07 at most with the holes twice as far apart, at the same coverage (6 holes, in PBEsol); by 0.01 eV on average and 0.02 at most with a finer k-mesh (6 holes, in PBEsol); by 0.04 eV on average and 0.14 at most with a cutoff of 600 eV and exact projectors (6 holes, in r²SCAN). At the top of a tall species the holes' distance moved one by 0.11 eV. No thicker slab of a metal was tested. No shift of a surface species from a free molecule was checked against measurements, and such a one also has the error of the face's vacuum level. The lines are for this coverage, and include the field of the species in the other cells. In three PBEsol tests outside metals, a quarter of the coverage moved a line by 0.14 to 0.37 eV, or 14 to 27% of the species' change to the vacuum level. A line also depends on its structure: bonds 0.02 Å shorter moved one molecule's Hf 4f by 0.22 eV.", "substrate": {"about": "Its own lines are of a hole in a supercell of 64 atoms of the bulk crystal, at the slab's calculated lattice. The scales' crystals have lattices of their own, so even a pure metal's line can differ a little from the one that sets its scale.", "binding_energy_eV": {"W 4f7/2": {"r²SCAN": 31.39, "RPBE": 31.39, "PBEsol": 31.39}}, "clean_face's_work_function_eV": {"r²SCAN": 4.92, "RPBE": 4.68, "PBEsol": 4.92}, "work_function_with_the_species_in_r²SCAN_eV": 4.38}, "lines": [{"line": "O 1s", "atom": "O1", "which_is": "O in HCOOH, bonded to C, and to 2 W of the surface", "atoms_like_it_with_itself": 1, "bond_lengths_ang": {"C": [1.44], "surface W": [2.11, 2.17]}, "height_over_the_clean_face's_outermost_heavy_atom_ang": 1.6, "binding_energy_eV": {"r²SCAN": 531.59, "RPBE": 531.65, "PBEsol": 531.83}, "shifts": [{"from": "free HCOOH's O bonded to C", "eV": {"RPBE": -2.47, "PBEsol": -2.21}, "initial-state_part_in_r²SCAN_eV": 2.0, "final-state_part_in_r²SCAN_eV": -4.37}], "in_r²SCAN": {"bader_charge_without_and_with_the_hole_e": [-1.17, -0.76], "species'_gain_of_bader_electrons_with_the_hole": 0.58, "correction_for_the_hole's_images_already_included_eV": 0.0}}, {"line": "C 1s", "atom": "C2", "which_is": "C in HCOOH, bonded to H and 2 O, and to W of the surface", "atoms_like_it_with_itself": 1, "bond_lengths_ang": {"H": [1.09], "O": [1.44, 1.46], "surface W": [2.19]}, "height_over_the_clean_face's_outermost_heavy_atom_ang": 1.9, "binding_energy_eV": {"r²SCAN": 286.36, "RPBE": 286.35, "PBEsol": 286.46}, "shifts": [{"from": "free HCOOH's C bonded to H and 2 O", "eV": {"r²SCAN": -4.46, "RPBE": -4.41, "PBEsol": -4.21}, "initial-state_part_in_r²SCAN_eV": -0.25, "final-state_part_in_r²SCAN_eV": -4.21}], "in_r²SCAN": {"bader_charge_without_and_with_the_hole_e": [0.58, -0.15], "species'_gain_of_bader_electrons_with_the_hole": 0.67, "correction_for_the_hole's_images_already_included_eV": -0.01}}, {"line": "O 1s", "atom": "O3", "which_is": "O in HCOOH, bonded to H and C, and to W of the surface", "atoms_like_it_with_itself": 1, "bond_lengths_ang": {"H": [0.97], "C": [1.46], "surface W": [2.22]}, "height_over_the_clean_face's_outermost_heavy_atom_ang": 2.2, "binding_energy_eV": {"r²SCAN": 533.36, "RPBE": 533.36, "PBEsol": 533.46}, "shifts": [{"from": "free HCOOH's O bonded to H and C", "eV": {"r²SCAN": -2.47, "RPBE": -2.6, "PBEsol": -2.39}, "initial-state_part_in_r²SCAN_eV": 1.04, "final-state_part_in_r²SCAN_eV": -3.51}], "in_r²SCAN": {"bader_charge_without_and_with_the_hole_e": [-1.21, -0.82], "species'_gain_of_bader_electrons_with_the_hole": 0.54, "correction_for_the_hole's_images_already_included_eV": -0.01}}, {"line": "W 4f7/2", "atom": "W4", "which_is": "surface W bonded to 10 W, and to O of the species", "atoms_like_it_with_itself": 3, "bond_lengths_ang": {"W": "2.68 to 3.34", "species O": [2.11]}, "height_over_the_clean_face's_outermost_heavy_atom_ang": 0.0, "binding_energy_eV": {"r²SCAN": 31.38, "RPBE": 31.38, "PBEsol": 31.38}, "shifts": [{"from": "the substrate's own line", "eV": {"r²SCAN": -0.01, "RPBE": -0.02, "PBEsol": -0.01}, "initial-state_part_in_r²SCAN_eV": 0.17, "final-state_part_in_r²SCAN_eV": -0.18}], "in_r²SCAN": {"bader_charge_without_and_with_the_hole_e": [0.24, -0.31], "correction_for_the_hole's_images_already_included_eV": 0.0}}, {"line": "W 4f7/2", "atom": "W5", "which_is": "surface W bonded to 10 W, and to C of the species", "atoms_like_it_with_itself": 1, "bond_lengths_ang": {"W": "2.69 to 3.34", "species C": [2.19]}, "height_over_the_clean_face's_outermost_heavy_atom_ang": 0.0, "binding_energy_eV": {"r²SCAN": 31.09, "RPBE": 31.09, "PBEsol": 31.09}, "shifts": [{"from": "the substrate's own line", "eV": {"r²SCAN": -0.3, "RPBE": -0.3, "PBEsol": -0.3}, "initial-state_part_in_r²SCAN_eV": -0.15, "final-state_part_in_r²SCAN_eV": -0.15}], "in_r²SCAN": {"bader_charge_without_and_with_the_hole_e": [0.22, -0.36], "correction_for_the_hole's_images_already_included_eV": 0.0}}], "agreement_of_the_functionals": {"shifts_whose_sign_they_agree_on": 4, "shifts_whose_sign_they_disagree_on": 0, "other_shifts_within_0.1_eV_of_zero_in_one_or_more": 1, "their_mean_span": "0.14 eV, or 8% of the shifts' mean size"}, "clean_face's_top_atoms'_binding_energies_in_r²SCAN_eV": ["W bonded to 10 W, 0.0 Å deep: 31.16", "W bonded to 14 W, 2.2 Å deep: 31.40"], "structure": {"about": "In Å, with z along the outward normal. The atoms with lines are numbered, and the rest of the species and the slab's nearest atoms follow.", "cell_ang": [[10.951, 0.0, 0.0], [-3.65, 10.325, 0.0], [0.0, 0.0, 20.0]], "atoms": ["O1 0.00 0.00 0.00", "C2 -0.07 1.39 0.36", "O3 -1.47 1.73 0.58", "W4 -1.31 -0.54 -1.57", "W5 0.61 2.19 -1.56", "H -1.92 1.05 1.11", "H 0.46 1.53 1.30", "W 1.47 -0.50 -1.52", "W -2.21 2.13 -1.47", "W -2.19 -1.78 -3.78", "W -0.34 4.71 -1.61", "W 1.50 3.42 -3.80", "W -4.00 -0.50 -1.60", "W 3.31 2.11 -1.60", "W -0.35 0.82 -3.73", "W -0.35 -3.10 -1.62", "W 2.40 4.69 -1.61", "W -3.09 -3.06 -1.60", "W -1.25 3.39 -3.75", "W -3.08 0.81 -3.74", "W 0.56 -1.76 -3.74", "W 2.38 0.82 -3.74"]}, "run_times": ["the ground state of a slab in VASP, in PBEsol and then RPBE and then r²SCAN (69 atoms): 3,817 s on 16 vCPUs (Intel Xeon).", "a core hole of a slab in VASP, in PBEsol and then RPBE and then r²SCAN, 5 runs (69 atoms): 3,696 to 8,033 s each on 16 vCPUs (AMD EPYC, Intel Xeon)."]}